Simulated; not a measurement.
{"step": "MoOCl3* → MoCl3* + O*", "face": "β-Mo₂N(001)", "about": "Part of a network of reactions for the thermal atomic layer deposition of Mo2N on itself. The slab was cut from the crystal at rev-vdW-DF2's lattice (a = 4.244, c = 7.987 Å), and is 10.3 Å thick, with its lowest 67% of atoms held and Mo and N outermost. In rev-vdW-DF2 it had the lowest surface energy of 12 endings with the film's own formula, of 8 low-index faces that aren't polar, each in its smallest cell. In rev-vdW-DF2's tests of this slab with Cl, CO and an adatom, a finer k-mesh than the energies' moved an energy of adsorption by up to 0.03 eV (1.3%), a wider cell (where the site was the same) by 0.01 eV (0.4%), and more held layers by 0.01 eV (0.6%), where the percentages are of those energies' mean size. In rev-vdW-DF2 3.5% of the bulk crystal's phonon modes are imaginary, down to 125i cm⁻¹, so it may distort, though this slab didn't. By that functional's static energies this ending would take up more N wherever the film is stable, so a lone fragment here binds to a face that would probably be partly covered. Vibrations are taken on a rigid slab, so by the reduced mass the stretch of a bond to one of its N, other than H's, can be a quarter or more too low. The film is taken to be this form of the crystal, though it may grow in another, or be amorphous.", "method": "Plane-wave PAW DFT in our DFT code. rev-vdW-DF2 made the structures and vibrations, from starts that learned potentials proposed, and r²SCAN+rVV10, optB88-vdW and RPBE are single points on those structures. optB88-vdW is close kin to rev-vdW-DF2, so their agreement shows little, and RPBE has no dispersion, so it binds large fragments too weakly. A star marks what is adsorbed. Each fragment is alone in its cell on a clean face, where a film that grows is crowded and rough. Energies are electronic, with no zero-point energy unless they say so. The slab is Mo72N36, with its lowest 72 atoms held, in a cell of 1.08 nm² by 25 Å, with a dipole correction. Its k-mesh is 2×2 shifted for structures and 3×3 shifted for energies, which are extrapolated from a Gaussian smearing of 0.2 eV. Each energy had a search for lower electronic states. rev-vdW-DF2's also tested for a magnet, and the other methods have spin only where it found one. Wavenumbers are with the slab held still, so by the reduced mass the stretch of a bond to one of its atoms is too low, by up to about half where that atom is much the lighter. Reactants and products are each at their lowest found, and apart, from runs that aren't among those timed here. For a metal complex that any cycle doses, a whole silane, H2, O2, O3 and N2O, that is only among the forms in which it lands from the gas. Free molecules and solids were relaxed in rev-vdW-DF2 too, in cells and meshes of their own, and each method has one cutoff for them and the slab. Atoms count as bonded within 1.22 times the sum of their covalent radii plus 0.1 Å, and hollows of different stacking aren't told apart.", "search": "The learned potential PET-MAD began 18 scans and 40 guesses with the bonds half made, and refined the lowest, which it also tried at 24 other places. Another learned potential climbed from 32 copies of the lowest tops. DFT tried 4 of the lowest paths, and a lower one may exist. Moves between sites and conformers are taken to be faster than the step. One calculator jumped between all these structures, which is the likely cause of any warning on its trajectory's energy.", "known_errors": ["Against 15 barriers of small molecules on Ru, Rh, Ir and NiAl, derived from measurements (three are those of functionals that match molecular beams, one of them RPBE), the mean absolute error was 0.41 eV (46% of the mean size) in rev-vdW-DF2, 0.50 (55%) in r²SCAN+rVV10, 0.35 (39%) in optB88-vdW and 0.16 (18%) in RPBE. On average rev-vdW-DF2 put the 7 from the gas 0.56 eV (77%) too low, the 5 splittings on the surface 0.29 eV (31%) too low and the 3 recombinations 0.28 eV (22%) too high. In rev-vdW-DF2, 29 differences between them of over 0.2 eV (0.87 on average) were 58% off, and 86% had the right sign. So rev-vdW-DF2 missed our pass mark (0.2 eV and 25%, with differences under 50% off and 85% right in sign). RPBE met it. Trends between faces are barely tested. No measured case had a halogen, a precursor or a large ligand, or was on Mo or a silicide.", "In all 26 whole reactions that were checked against tabulated enthalpies (of metal halides, carbonyls and RuO₄), all four methods put the way from the gaseous precursor to the film too far uphill, by a mean 1.6 to 1.9 eV a molecule (47% to 57% of the mean size). Their spread doesn't show this error, and how it's shared among the steps is unknown.", "A random 162 steps were searched again on PET-MAD alone, about three times as hard and from another seed. In rev-vdW-DF2 its top was over 0.1 eV lower (about 14% of a typical barrier) in 24, and that much higher in 11. Only 10 of the lower ones were converged saddles that lead to the products, and those were at most 0.5 eV lower.", "As a test of the program alone, VASP made r²SCAN+rVV10 single points on the same structures for 1099 steps of smaller fragments without spin. Its barriers differed from our DFT code's by a mean 0.004 eV (0.6% of their mean size), and by at most 0.03."], "outcome": "The top is a saddle that was converged on DFT's forces, with a negative curvature along its mode. DFT relaxations from its two sides gave the structures before and after it. Those could stop at 0.05 eV/Å, so either may be a shelf and no true minimum.", "top_above_the_reactants_eV": {"rev-vdW-DF2": 1.77, "r²SCAN+rVV10": 1.79, "optB88-vdW": 1.69, "RPBE": 1.61, "range": "0.18 eV, 10% of their mean size (0.10 eV without RPBE)"}, "top_above_the_free_molecule_eV": {"rev-vdW-DF2": -3.9, "r²SCAN+rVV10": -4.29, "optB88-vdW": -3.96, "RPBE": -2.07, "range": "2.22 eV, 62% of their mean size (0.39 eV without RPBE)", "signs": "agree"}, "reaction_energy_eV": {"rev-vdW-DF2": 0.98, "r²SCAN+rVV10": 1.0, "optB88-vdW": 0.91, "RPBE": 1.03, "range": "0.12 eV, 12% of their mean size (0.09 eV without RPBE)", "signs": "agree"}, "rates": {"about": "By transition-state theory, at kT/h over the highest in free energy of the top and the two sides, with no tunnelling, diffusion or count of equivalent paths. Where two fragments meet, a constant is per site, and is to be multiplied by both coverages. The adsorbate's atoms vibrate harmonically on a rigid slab, with imaginary modes and those under 50 cm⁻¹ raised to that, which understates the entropy of what is loosely bound.", "°C": [200, 300, 400], "forward": {"rev-vdW-DF2_zero_point_change_to_the_top_eV": -0.04, "rev-vdW-DF2_prefactor_over_the_top_at_300_°C_per_s": "4.8e+13", "log10_rate_constant_per_s": {"rev-vdW-DF2": [-4.8, -1.5, 0.8], "r²SCAN+rVV10": [-5.0, -1.7, 0.6], "optB88-vdW": [-4.0, -0.8, 1.4], "RPBE": [-3.1, -0.1, 2.0], "range": [1.9, 1.6, 1.4], "range_without_RPBE": [1.0, 0.9, 0.8]}}, "backward": {"rev-vdW-DF2_zero_point_change_to_the_top_eV": -0.01, "rev-vdW-DF2_prefactor_over_the_top_at_300_°C_per_s": "1.0e+13", "log10_rate_constant_per_s": {"rev-vdW-DF2": [4.7, 6.1, 7.2], "r²SCAN+rVV10": [4.6, 6.1, 7.1], "optB88-vdW": [4.7, 6.2, 7.2], "RPBE": [6.9, 8.0, 8.8], "range": [2.3, 1.9, 1.7], "range_without_RPBE": [0.1, 0.1, 0.1]}}, "from_the_gas": {"about": "Of an ideal gas that is trapped at every collision, and then either leaves or takes this step, on 15 sites a nm².", "collisions_per_site_and_s_at_10_Pa": [5500.0, 5000.0, 4600.0], "log10_chance_per_collision": {"rev-vdW-DF2": [0.0, 0.0, 0.0], "r²SCAN+rVV10": [0.0, 0.0, 0.0], "optB88-vdW": [0.0, 0.0, 0.0], "RPBE": [0.0, 0.0, 0.0], "range": [0.0, 0.0, 0.0], "range_without_RPBE": [0.0, 0.0, 0.0]}}}, "in_rev-vdW-DF2": {"apart": {"MoOCl3*": "Mo to 4 Mo; Cl to 1 Mo (×3); O to 1 Mo", "MoCl3*": "Mo to 4 Mo; Cl to 1 Mo (×3)", "O*": "O to 3 Mo"}, "along_the_path": {"before": {"eV_against_the_top_on_the_structures_mesh": -1.75, "parting_Mo1–O5_Å": 1.82, "bonded": "Mo to 4 Mo; Cl to 1 Mo (×3); O to 1 Mo"}, "top": {"eV_against_the_top_on_the_structures_mesh": 0.0, "parting_Mo1–O5_Å": 3.64, "bonded": "Mo to 4 Mo; Cl to 1 Mo (×3); O to 1 Mo"}, "after": {"eV_against_the_top_on_the_structures_mesh": -0.31, "parting_Mo1–O5_Å": 4.16, "bonded": "Mo to 4 Mo; Cl to 1 Mo (×3); O to 2 Mo"}}, "at_the_top": {"bonds_to_the_slab_Å": {"Mo1–Mo(s)": [2.31, 2.81, 2.82, 3.15], "Cl2–Mo(s)": [2.48], "Cl3–Mo(s)": [2.48], "Cl4–Mo(s)": [2.66], "O5–Mo(s)": [1.76]}, "own_bonds_Å": {"Mo1–Cl2": 2.41, "Mo1–Cl3": 2.41, "Mo1–Cl4": 2.49}, "bader_charge_e": -1.73, "bader_charges_e": {"Mo1": 0.85, "Cl2": -0.56, "Cl3": -0.56, "Cl4": -0.59, "O5": -0.87}, "work_function_eV": {"clean": 4.15, "with_it": 4.82}, "d_band_centre_of_the_bonded_atoms_when_clean_eV": -0.3, "largest_move_of_a_slab_atom_Å": 0.3, "wavenumbers_cm-1": "106i 59 70 81 87 123 130 175 184 202 216 262 281 327 726", "structure_Å": "Mo1 0.00 0.00 1.63; Cl2 -1.88 1.38 2.23; Cl3 1.37 -1.88 2.23; Cl4 1.68 1.67 2.41; O5 -2.71 -2.41 1.42; Mo(s) 1.08 1.07 -0.11; Mo(s) -1.91 -1.86 -0.05; Mo(s) -1.84 1.05 -0.23; Mo(s) 1.02 -1.85 -0.22"}}, "doubts": ["Some of these results are doubtful; see the notes after them."], "notes_on_the_results": {"doubts": ["On PET-MAD the molecule broke as it landed in 77 of 112 tries, so it probably also has a faster way to split than this one."]}, "run_times": ["a search for a fragment's poses with the learned potential PET-MAD (113 atoms): 3,082 s on 16 vCPUs (Intel Xeon).", "a search for a step's saddles with the learned potential PET-MAD (113 atoms): 1,569 s on 16 vCPUs (Intel Xeon).", "rev-vdW-DF2 search for a saddle and its ends in our DFT code, with the learned potential PET-MAD choosing the steps, 2 runs (113 atoms): 527 to 3,204 s each on 16 vCPUs (AMD EPYC, Intel Xeon).", "rev-vdW-DF2 relaxation of a slab in our DFT code (108 atoms): 56 s on 16 vCPUs (AMD EPYC).", "rev-vdW-DF2 single point on a slab in our DFT code, with a search for lower electronic states, 3 runs (108 to 113 atoms): 35 to 488 s each on 16 vCPUs (AMD EPYC, Intel Xeon).", "r²SCAN+rVV10 single point on a slab in our DFT code, with a search for lower electronic states, 2 runs (108 to 113 atoms): 332 to 391 s each on 16 vCPUs (Intel Xeon).", "optB88-vdW single point on a slab in our DFT code, with a search for lower electronic states, 2 runs (108 to 113 atoms): 247 to 259 s each on 16 vCPUs (Intel Xeon).", "RPBE single point on a slab in our DFT code, with a search for lower electronic states, 2 runs (108 to 113 atoms): 65 to 180 s each on 16 vCPUs (AMD EPYC, Intel Xeon).", "searches for saddles and their ends with a learned potential, and not DFT (113 atoms): 32 s on one shared H100.", "rev-vdW-DF2 force constants of an adsorbate by finite differences in our DFT code (113 atoms): 638 s on 16 vCPUs (AMD EPYC)."]}